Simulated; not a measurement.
{"formula": "Sr2Pt3", "space_group": "Immm", "property": "plasma frequency and Fermi velocity", "method": {"name": "r²SCAN", "program": "The DFT code and BoltzTraP2 26.3.1", "known_error": "In our tests on 28 metals, its plasma frequencies missed the measured ones by 13% in the median and were mostly too high, most of all in the magnets Fe and FeSn, at 1.7 and 2.6 times the measured."}, "notes": ["BoltzTraP2 interpolated the bands from 298 irreducible k-points. The sums over the Fermi surface are at 300 K, without spin–orbit coupling. The plasma frequency is Drude's, unscreened. All electrons are taken to have one mean free path λ, which isn't calculated. Correlations that make electrons heavier are left out."], "structure": {"cell": {"a": 4.624, "b": 5.452, "c": 9.146}, "sites": [["Sr", "4i", 0, 0, 0.3044], ["Pt", "2b", 0, 0.5, 0.5], ["Pt", "4g", 0, 0.2539, 0]], "relaxed_in": "r²SCAN", "starting_structure": "a calculated one from the Alexandria database"}, "values": {"plasma_frequency_eV": 3.55, "rms_fermi_velocity_1e5_m_per_s": 5.79, "resistivity_times_mean_free_path_1e-16_ohm_m2": 24.1, "lowest_plasma_frequency_eV": 2.39, "highest_plasma_frequency_eV": 4.48, "resistivity_times_mean_free_path_along_best_axis_1e-16_ohm_m2": 15.6, "resistivity_times_mean_free_path_along_worst_axis_1e-16_ohm_m2": 51.4}, "ground_state": {"method": "r²SCAN", "program": "dft", "energy_above_hull_meV_per_atom": 20, "magnetic_order": "none"}, "notes_on_the_results": {"notes": ["The plasma frequency is 4.48 eV along a, 3.47 along b and 2.39 along c, with a root mean square of 3.55. On their own k-mesh, these sums have 0.33 states per eV and atom at the Fermi level.", "The resistivity times λ is 15.6 × 10⁻¹⁶ Ω m² along a, 24.4 along b and 51.4 along c, with a harmonic mean of 24.1.", "The remaining notes are on the crystal's structure and ground state.", "The crystal lies 20 meV per atom above another structure of this formula, one from OQMD in space group Cmce."]}, "run_times": {"this_property": ["r²SCAN single point with band energies, 3 runs (5 atoms, 432 k-points): from 12 s (bands at 110 k-points) to 35 s (bands at 320 k-points) on 4 vCPUs, summing to 82 s.", "BoltzTraP2, band interpolation and Boltzmann transport, 2 runs (5 atoms, 3 bands): 5 s (110 irreducible k-points) and 5 s (298 irreducible k-points) on 4 vCPUs (Intel Xeon).", "Together these used 6.1 vCPU-minutes."]}}